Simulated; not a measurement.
{"formula": "MnFe14Ga", "space_group": "Cmmm", "property": "electric field gradients and quadrupole couplings", "method": {"name": "r²SCAN", "program": "dft", "known_error": "In our tests on 74 crystals, none a known magnet or with a U, 83 quadrupole couplings lay typically 10% from the measured ones, but small ones can be far off, and in four salts with nearly degenerate d orbitals Fe's Mössbauer splittings were mostly 1.6 to 3 times too large."}, "notes": ["The gradients are for atoms at rest. Vzz is the tensor's principal value of largest size. A coupling is the size of eQVzz/h, for the isotope's tabulated quadrupole moment Q (Stone, IAEA, INDC(NDS)-0833, 2021). A site's number counts its element's sites in the structure's order.", "The gradients are those of the magnetic state, whose order, uneven filling of the orbitals or slight distortion can give a site a gradient or an asymmetry that the structure's symmetry forbids. Where it makes a site's atoms differ, the largest is given. An NQR line leaves out the hyperfine field of that order, which would split it.", "The remaining notes are on the crystal's structure and ground state.", "r²SCAN puts the magnetic metals Cr, Fe and Co too low in energy beside many of their compounds, so one that has been made can seem unstable, most of all where that element is among its competing phases.", "r²SCAN can give a metal moments that are too large, or that the real one lacks, and can choose the wrong order."], "caution": "Some of these results are doubtful; see the notes after them.", "structure": {"cell": {"a": 5.783, "b": 8.156, "c": 8.11}, "sites": [["Mn", "2a", 0, 0, 0], ["Fe", "2c", 0.5, 0, 0.5], ["Fe", "2d", 0, 0, 0.5], ["Fe", "4e", 0.25, 0.25, 0], ["Fe", "4f", 0.25, 0.25, 0.5], ["Fe", "8n", 0, 0.2484, 0.2476], ["Fe", "8o", 0.2501, 0, 0.2579], ["Ga", "2b", 0.5, 0, 0]], "relaxed_in": "r²SCAN", "starting_structure": "a calculated one from the Alexandria database"}, "values": {"sites": {"Mn": {"Vzz_1e21_V_per_m2": 3.05, "asymmetry": 0.4, "isotope": "55Mn", "quadrupole_coupling_size_MHz": 24.3, "highest_NQR_line_MHz": 7.07}, "Fe1": {"Vzz_1e21_V_per_m2": -0.92, "asymmetry": 0.53}, "Fe2": {"Vzz_1e21_V_per_m2": 1.38, "asymmetry": 0.49}, "Fe3": {"Vzz_1e21_V_per_m2": 5.2, "asymmetry": 0.23}, "Fe4": {"Vzz_1e21_V_per_m2": 0.33, "asymmetry": 0.4}, "Fe5": {"Vzz_1e21_V_per_m2": 2.4, "asymmetry": 0.16}, "Fe6": {"Vzz_1e21_V_per_m2": 2.42, "asymmetry": 0.29}, "Ga": {"Vzz_1e21_V_per_m2": 1.02, "asymmetry": 0.33, "Vzz_axis": "along c", "isotope": "69Ga", "quadrupole_coupling_size_MHz": 4.23, "highest_NQR_line_MHz": 2.15}}}, "ground_state": {"method": "r²SCAN", "program": "dft", "energy_above_hull_meV_per_atom": 37, "magnetic_order": "ferromagnetic"}, "notes_on_the_results": {"notes": ["By Löwdin's projections, Ga's p orbital along the axis of Vzz holds 1.01 electrons, and the two across it 1.01 each on average. These counts move charge from anions to cations, so they compare only between sites with like neighbours, and to about 0.03 electron. In our tests an imbalance of under 0.2 electron followed the gradient poorly.", "At Mn, Fe1, Fe2, Fe3, Fe4, Fe5 and Fe6, a coarser mesh of k-points may change the gradient by up to a quarter, or by 0.04 × 10²¹ V/m² where it is small."]}, "run_times": {"this_property": ["r²SCAN single point with electric field gradients, 2 runs (16 atoms, spin-polarised): 66 s (500 k-points) and 2.3 min (968 k-points) on 16 vCPUs (AMD EPYC).", "r²SCAN single point (16 atoms, 1,024 k-points, spin-polarised): 2.7 min on 16 vCPUs (AMD EPYC).", "Together these used 97 vCPU-minutes."]}}